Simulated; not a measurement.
{"formula": "La2CuS4", "space_group": "P2_1/m", "property": "orbital make-up of the electronic states", "method": {"name": "r²SCAN, with Löwdin's projections of the states", "program": "our DFT code", "known_error": "In our tests on 61 crystals, our DFT code and VASP agreed within 0.05 eV on a centre and 1 point on a share nine times in ten, but another choice of orbitals often changes a share by 10 to 60% of itself, and typically moves a centre by 0.1 eV, or by 0.3 for an early metal's d and 0.7 for a metal's p."}, "notes": ["Our DFT code projects the states on free atoms' orbitals, made orthogonal by Löwdin's method, and our own script averages over energy, so counts and shares are approximate.", "A shell's centre is the mean energy of the middle 80% of its filled states, over all its element's atoms, and its marks are the means around their 10% and 90% points. Its count includes its share of the bonds, so a formally empty shell has one too.", "Energies are from the Fermi level, and states are counted down to −12 eV, or −17 for La 5d and S 3p. A shell may have gaps between its marks, so its centre is a mean and needn't be a level. Weight in a distant band can pull a mark far out, and the centre too.", "Densities of states are of both spins, and are converged to about 5%, except beside narrow peaks and in dips. Those at the Fermi level are averaged over about 0.1 eV, so beside a steep edge they take in its tail.", "The rest of the states lies in shells that aren't named, such as most elements' outer s, or in no orbital, as between the atoms. Most metals' empty p shells aren't projected on, so their neighbours' counts and shares take in part of that weight.", "The d shell of La is wide enough to take in part of the neighbours' states, so its weight in the filled states and at the Fermi level can be too high.", "The f shell of La is empty in the free atom, so its count is mixed in from other states, and its weight in the filled states and at the Fermi level depends much on the projection."], "caution": "The crystal's structure or ground state is in some doubt; see the notes after the results.", "values": {"filled_shells": {"La 5d": {"electrons_per_atom": 1.8, "centre_eV": null, "lower_mark_eV": null, "upper_mark_eV": -1.7}, "La 4f": {"electrons_per_atom": 0.2, "centre_eV": -2.21, "lower_mark_eV": -4.2, "upper_mark_eV": -0.9}, "Cu 3d": {"electrons_per_atom": 9.6, "centre_eV": -2.8, "lower_mark_eV": -4.3, "upper_mark_eV": -1.2}, "S 3p": {"electrons_per_atom": 4.6, "centre_eV": -3.26, "lower_mark_eV": -5.1, "upper_mark_eV": -1.3}}, "states_at_the_fermi_level_per_eV_per_atom": 0.088, "mean_states_per_eV_per_atom_in_ranges_from_the_fermi_level": {"−1.5 to 0 eV": 0.45, "−0.3 to 0 eV": 0.095, "0 to 0.3 eV": 0.09, "0 to 1.5 eV": 0.14}, "shares_at_the_fermi_level_percent": {"S 3p": 69, "Cu 3d": 16, "La 4f": 4, "La 5d": 4, "the rest": 6}, "states_at_the_fermi_level_per_eV_per_atom_of_its_element": {"La 5d": 0.011, "La 4f": 0.013, "Cu 3d": 0.1, "S 3p": 0.11}}, "structure": {"cell": {"a": 6.815, "b": 5.774, "c": 8.221, "beta": 107.47}, "sites": [["La", "2e", 0.2253, 0.25, 0.4301], ["La", "2e", 0.2456, 0.25, 0.9374], ["Cu", "2e", 0.7447, 0.25, 0.8097], ["S", "2e", 0.9191, 0.25, 0.095], ["S", "2e", 0.929, 0.25, 0.617], ["S", "4f", 0.4898, 0.5119, 0.7408]], "relaxed_in": "r²SCAN", "starting_structure": "a calculated one from the Alexandria database"}, "ground_state": {"method": "r²SCAN", "program": "our DFT code", "energy_above_hull_meV_per_atom": 19, "magnetic_order": "none"}, "notes_on_the_results": {"notes": ["Part of La 5d lies far down, among the s bands, which pull its lower mark down to −12.4 eV, and can pull its centre too, which comes out at −4.31 eV, so neither is given as a value.", "Within 1.5 eV of the Fermi level the density of states, per eV and atom and averaged over about 0.1 eV, is highest (1.09) at −1.35 eV. Within 1.5 eV of the Fermi level it is lowest (0.088) at the Fermi level.", "The remaining notes are on the crystal's structure and ground state.", "Another structure of this formula, a measured one (COD 1535215) in space group P2_1/c, lies 18 meV per atom below the crystal."]}, "run_times": {"this_property": ["Our DFT code, r²SCAN single point with density of states (14 atoms, 180 k-points, 1,080-point k-mesh for the density of states): 63 s on 16 vCPUs (AMD EPYC)."]}}